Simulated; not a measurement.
{"formula": "KBa4Ti5O14F", "space_group": "P4/mmm", "property": "band gap", "method": {"name": "HSE06, without phonons or spin–orbit coupling, but for the values that name the coupling", "program": "dft", "known_error": "In our tests on 25 oxides of early transition metals to which it gave 2 to 4 eV, HSE06 missed the measured gap, mostly an edge of absorption, by 0.4 eV on average, and was usually too wide."}, "notes": ["Whether the gap is direct is left open, since the calculated cell is nearly 5 copies of a smaller one, whose bands it folds together."], "structure": {"cell": {"a": 3.968, "c": 20.101}, "sites": [["K", "1a", 0, 0, 0], ["Ba", "2g", 0, 0, 0.1983], ["Ba", "2g", 0, 0, 0.3999], ["Ti", "1d", 0.5, 0.5, 0.5], ["Ti", "2h", 0.5, 0.5, 0.1044], ["Ti", "2h", 0.5, 0.5, 0.301], ["O", "2e", 0, 0.5, 0.5], ["O", "2h", 0.5, 0.5, 0.2003], ["O", "2h", 0.5, 0.5, 0.4001], ["O", "4i", 0, 0.5, 0.1016], ["O", "4i", 0, 0.5, 0.3006], ["F", "1c", 0.5, 0.5, 0]], "relaxed_in": "r²SCAN", "starting_structure": "a calculated one from the Materials Project"}, "values": {"band_gap_eV": 2.56, "gap_type": null, "least_direct_gap_eV": null, "band_gap_with_spin_orbit_eV": 2.56}, "ground_state": {"method": "r²SCAN", "program": "dft", "energy_above_hull_meV_per_atom": 27, "band_gap_eV": 1.5, "magnetic_order": "none"}, "notes_on_the_results": {"notes": ["Spin–orbit coupling doesn't change the gap in r²SCAN on this structure, and so is taken not to change HSE06's."]}, "run_times": {"this_property": ["HSE06 single point with band energies (25 atoms, 36 k-points, bands at 3 k-points): 32 s on 16 vCPUs (Intel Xeon).", "r²SCAN+SOC single point with band energies (25 atoms, 32 k-points, with a search for the band edges over many further k-points): 25 s on 16 vCPUs (Intel Xeon).", "Together these used 15 vCPU-minutes.", "Of these, the runs added for a study of the band edges with spin–orbit coupling (methods run: r²SCAN+SOC) used 6.7 vCPU-minutes.", "A calculation may also rest on runs that weren't added for it."]}}